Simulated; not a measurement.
{"formula": "NiCl6F2", "space_group": "C2/m", "property": "electric field gradients and quadrupole couplings", "method": {"name": "r²SCAN+U+rVV10 (U = 2.4 eV on Ni)", "program": "our DFT code", "known_error": "In our tests on 74 crystals, none a known magnet or with a U, 83 quadrupole couplings lay typically 10% from the measured ones, but small ones can be far off, and in four salts with nearly degenerate d orbitals Fe's Mössbauer splittings were mostly 1.6 to 3 times too large."}, "notes": ["The gradients are for atoms at rest. Vzz is the tensor's principal value of largest size. A coupling is the size of eQVzz/h, for the isotope's tabulated quadrupole moment Q (Stone, IAEA, INDC(NDS)-0833, 2021). A site's number counts its element's sites in the structure's order.", "The gradient at Ni is less sure than the known error says. In our repeats of gradients over 0.3 × 10²¹ V/m² that passed our other checks, our DFT code's and VASP's sizes differed by over a quarter at 17 of 48 sites of Ni and 12 of 44 of Ir, against 4% of all others.", "The gradients are those of the magnetic state, whose order, uneven filling of the orbitals or slight distortion can give a site a gradient or an asymmetry that the structure's symmetry forbids. Where it makes a site's atoms differ, the largest is given. An NQR line leaves out the hyperfine field of that order, which would split it.", "The remaining notes are on the crystal's structure and ground state.", "r²SCAN+U+rVV10 can choose the wrong magnetic order, or give one to a crystal that really has none."], "caution": "Some of these results are doubtful; see the notes after them.", "structure": {"cell": {"a": 16.26, "b": 2.95, "c": 7.691, "beta": 99.28}, "sites": [["Ni", "2a", 0, 0, 0], ["Cl", "4i", 0.1483, 0, 0.4213], ["Cl", "4i", 0.15, 0, 0.6823], ["Cl", "4i", 0.1527, 0, 0.0535], ["F", "4i", 0.4997, 0, 0.1636]], "relaxed_in": "r²SCAN+U+rVV10 (U = 2.4 eV on Ni)", "starting_structure": "a calculated one from the Alexandria database"}, "values": {"sites": {"Ni": {"Vzz_1e21_V_per_m2": 3.57, "asymmetry": 0.1, "isotope": "61Ni", "quadrupole_coupling_size_MHz": 14.0, "highest_NQR_line_MHz": 7.0}, "Cl1": {"Vzz_1e21_V_per_m2": 46.7, "asymmetry": 0.46, "Vzz_axis": "along c (towards a neighbouring Cl)", "isotope": "35Cl", "quadrupole_coupling_size_MHz": 92.2, "highest_NQR_line_MHz": 47.7}, "Cl2": {"Vzz_1e21_V_per_m2": 46.8, "asymmetry": 0.48, "Vzz_axis": "along c (towards a neighbouring Cl)", "isotope": "35Cl", "quadrupole_coupling_size_MHz": 92.5, "highest_NQR_line_MHz": 48.0}, "Cl3": {"Vzz_1e21_V_per_m2": 17.5, "asymmetry": 0.23, "Vzz_axis": "along b", "isotope": "35Cl", "quadrupole_coupling_size_MHz": 34.5, "highest_NQR_line_MHz": 17.4}, "F": {"Vzz_1e21_V_per_m2": 10.9, "asymmetry": 0.79}}}, "ground_state": {"method": "r²SCAN+U+rVV10", "program": "our DFT code", "energy_above_hull_meV_per_atom": 159, "magnetic_order": "ferromagnetic", "kind_of_order_is_decided_in_this_method": false}, "notes_on_the_results": {"notes": ["By Löwdin's projections, Cl1's p orbital along the axis of Vzz holds 1.12 electrons, and the two across it 1.88 each on average; Cl2's p orbital along the axis of Vzz holds 1.12 electrons, and the two across it 1.87 each on average; Cl3's p orbital along the axis of Vzz holds 1.56 electrons, and the two across it 1.85 each on average. These counts move charge from anions to cations, so they compare only between sites with like neighbours, and to about 0.03 electron. In our tests such counts followed large changes of a gradient, but not always those of about 10%.", "At Ni and F, a coarser mesh of k-points may change the gradient by up to a quarter, or by 0.04 × 10²¹ V/m² where it is small.", "The remaining notes are on the crystal's structure and ground state.", "The crystal's relaxation began in space group P-1 with 9 atoms in the primitive cell, and ended within 0.03 Å of the higher symmetry of space group C2/m.", "Started from a learned potential's guess instead, DFT relaxes the crystal into another form, with space group P-1 and 21.42 Å³ per atom, which is 15 meV per atom lower, and which the energy above the hull doesn't count.", "The magnetic order is undecided, since the lowest states are too close to rank with confidence.", "The electrons with a U may settle in several states, and this is the lowest that a search found in this cell.", "The crystal comes out as a metal with its U, which suits insulators: a U favours moments, and an order of charges or orbitals that would open a gap can be missed."]}, "run_times": {"this_property": ["Our DFT code, r²SCAN+U+rVV10 single point with electric field gradients, 2 runs (9 atoms, spin-polarised): 3.3 min (1,078 k-points) and 4.7 min (2,268 k-points) on 16 vCPUs (Intel Xeon).", "Our DFT code, r²SCAN+U+rVV10 single point (9 atoms, 612 k-points, spin-polarised): 2.4 min on 16 vCPUs (Intel Xeon).", "Together these used 2.8 vCPU-hours."]}}